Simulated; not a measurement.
{"formula": "CsH2AsO4", "space_group": "Fdd2", "property": "Pockels effect", "method": {"name": "r²SCAN perturbation theory for χ⁽²⁾, the Raman tensors, the Born charges and the vibrations at Γ, in a clamped cell at 0 K and at low optical frequency", "program": "The DFT code, with our own scripts for combining those by Veithen, Gonze and Ghosez's formula", "known_error": "The error of these figures isn't known, since our tests against measurement counted no such run."}, "notes": ["The groups that contain hydrogen are held in one orientation here. In a real crystal such groups often turn or are disordered, which can average their share of the effect away.", "The remaining notes are on the crystal's structure and ground state.", "The gap in r²SCAN is typically 20 to 30% too narrow, by our tests."], "caution": "Some of these results are doubtful; see the notes after them.", "structure": {"cell": {"a": 11.192, "b": 11.605, "c": 7.887}, "sites": [["Cs", "8a", 0, 0, 0], ["H", "16b", 0.0716, 0.2091, 0.634], ["As", "8a", 0, 0, 0.5195], ["O", "16b", 0.0269, 0.3812, 0.1305], ["O", "16b", 0.1191, 0.0266, 0.3842]], "relaxed_in": "r²SCAN", "starting_structure": "a measured one, of the deuterated compound, from the Crystallography Open Database"}, "values": {"largest_r_pm_per_V": null, "largest_n3r_pm_per_V": null, "largest_n3r_over_the_permittivity_along_the_field_pm_per_V": null}, "ground_state": {"method": "r²SCAN", "program": "dft", "energy_above_hull_meV_per_atom": 0, "magnetic_order": "none"}, "notes_on_the_results": {"notes": ["This run failed a check, so its figures are only in these notes, as calculated, and aren't given as values. Most of the result comes from the ions, and a proton lies in a short hydrogen bond. Harmonic vibrations describe such a bond poorly, since they leave out the proton's zero-point motion and tunnelling.", "The electrons' response keeps r²SCAN's own gap, which is about 4.9 eV on its k-mesh, though a mesh can miss the band edges. The cell is clamped, as above its acoustic resonances, so the part that a piezoelectric strain adds is left out.", "r in pm/V, with its electrons' and its ions' parts in brackets, and x, y and z along a, b and c: r₅₁ = +2.55 (+0.55, +2.01), r₁₃ = +1.61 (+0.54, +1.07), r₂₃ = −0.66 (−0.18, −0.48), r₃₃ = +0.10 (+0.14, −0.04), r₄₂ = −0.10 (−0.19, +0.09), and symmetry gives the rest.", "The largest coefficient for any polarisation of the light and direction of the field is 2.70 pm/V, for light polarised at θ = 48° from z and φ = 0° from x, and a field at θ = 70° from z and φ = 0° from x. The clamped permittivity along that field is 6.36.", "Of that coefficient, taken as positive, the electrons give +0.64 pm/V and the ions +2.07. The ions' largest part comes from the vibration at 339 cm⁻¹ (+1.41 pm/V, with its kinetic energy 74% on O and 23% on As).", "The electrons' refractive index n at low frequency is 1.549 for light polarised along a, 1.571 along b and 1.540 along c. A field E changes the refractive index n by −n³rE/2.", "The product n³r reaches 9.98 pm/V, for about the same light and field as r.", "The ratio of n³r to the clamped permittivity along the field reaches 1.59 pm/V, for light polarised at θ = 50° from z and φ = 0° from x, and a field at θ = 59° from z and φ = 0° from x. There n is 1.546, the clamped permittivity is 6.19, and r is 2.66 pm/V, of which the electrons give +0.66 pm/V and the ions +2.01. The ions' largest part comes from the vibration at 339 cm⁻¹ (+1.28 pm/V, with its kinetic energy 74% on O and 23% on As).", "A proton lies in a short hydrogen bond, which harmonic vibrations describe poorly, so the ions' part is rough."]}, "run_times": {"this_property": ["r²SCAN DFPT Raman tensors and χ⁽²⁾ with their ground state (16 atoms, 3×3×3 k-mesh, further k-points of its own for the field's response): 22 s on 16 vCPUs (AMD EPYC).", "r²SCAN DFPT Γ-point phonons, permittivity and Born charges with their ground state (16 atoms, 32 k-points, further k-points of its own for the field's response): 19 s on 16 vCPUs (AMD EPYC).", "Together these used 11 vCPU-minutes."]}}